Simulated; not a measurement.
{"formula": "MgGa6", "space_group": "P4/mmm", "property": "Bader charges", "method": {"name": "r²SCAN, with Bader's analysis of the density", "program": "our DFT code", "known_error": "In our tests on over 100 crystals, our DFT code's and VASP's mean charges of an element differed by 0.01 e in the median, and by about 0.3 e at most, in perchlorates, where our DFT code's match a calculation with all the electrons."}, "notes": ["Sites are numbered by element in the order of the structure's list, and are given only where an element's atoms differ by 0.05 e or more.", "A Bader charge is not an oxidation state: in a salt it's usually smaller, and in an alloy it also counts how the atoms share the space.", "Our own script averages the atoms' charges, and gives any maximum of the density on a bond between two like atoms of a non-metal or metalloid to those atoms.", "Electrons between the atoms, as in an electride, count as an atom's unless the density has a maximum there."], "structure": {"cell": {"a": 4.054, "c": 7.879}, "sites": [["Mg", "1a", 0, 0, 0], ["Ga", "1b", 0, 0, 0.5], ["Ga", "1c", 0.5, 0.5, 0], ["Ga", "4i", 0, 0.5, 0.2705]], "relaxed_in": "r²SCAN", "starting_structure": "a calculated one from the Alexandria database"}, "values": {"mean_charges_e": {"Mg": 1.57, "Ga": -0.26}, "charges_of_unlike_sites_e": {"Ga1": -0.01, "Ga2": -0.61, "Ga3": -0.24}, "mean_basin_volumes_Å3": {"Mg": 6.2, "Ga": 20.5}}, "ground_state": {"method": "r²SCAN", "program": "our DFT code", "energy_above_hull_meV_per_atom": 103, "magnetic_order": "none"}, "notes_on_the_results": {"notes": ["The remaining notes are on the crystal's structure and ground state.", "Another structure of this formula, one from Alexandria in space group P4/nbm, lies 40 meV per atom below the crystal."]}, "run_times": {"this_property": ["Our DFT code, r²SCAN single point with Bader charges (7 atoms, 648 k-points): 14 s on 4 vCPUs (Intel Xeon)."]}}